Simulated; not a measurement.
{"formula": "CuAlO2", "space_group": "R-3m", "property": "band gap", "method": {"name": "HSE06, without phonons or spin–orbit coupling, but for the values that name the coupling", "program": "dft", "known_error": "In our tests on 80 compounds of Cu or Ag, HSE06 missed the measured gap by 0.35 eV on average, and was usually too narrow."}, "notes": ["HSE06's band edges were sought on its k-mesh, at points where the ground state's bands lie at or near their edges, and where its own levels pointed to a narrower gap. So a place that symmetry doesn't fix is usually taken from those bands, and is only rough.", "Coordinates of k are in the reciprocal axes of the conventional cell."], "values": {"band_gap_eV": 3.49, "gap_type": "indirect", "valence_top_at": "near k = (0.25, 0.37, 1)", "conduction_bottom_at": "Γ", "least_direct_gap_eV": 3.98, "least_direct_gap_at": "near k = (0.46, 0, 1.02)", "band_gap_with_spin_orbit_eV": 3.49}, "structure": {"cell": {"a": 2.845, "c": 16.943}, "sites": [["Cu", "3a", 0, 0, 0], ["Al", "3b", 0, 0, 0.5], ["O", "6c", 0, 0, 0.1098]], "relaxed_in": "r²SCAN", "starting_structure": "a calculated one from the Materials Project"}, "ground_state": {"method": "r²SCAN", "program": "dft", "energy_above_hull_meV_per_atom": 0, "band_gap_eV": 2.24, "magnetic_order": "none"}, "notes_on_the_results": {"notes": ["Spin–orbit coupling doesn't change the gap in r²SCAN on this structure, and so is taken not to change HSE06's."]}, "run_times": {"this_property": ["HSE06 single point with band energies (4 atoms, 256 k-points, bands at 5 k-points): 17 s on 16 vCPUs (Intel Xeon).", "r²SCAN+SOC single point with band energies (4 atoms, 256 k-points, with a search for the band edges): 10 s on 4 vCPUs (AMD EPYC).", "Together these used 5.2 vCPU-minutes.", "Of these, the runs added for a study of the band edges with spin–orbit coupling used 40 vCPU-seconds."]}}